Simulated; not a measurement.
{"material": "amorphous Si₅₁H₃₁N₁₈ at 1.991 g/cm³", "family": "covalent amorphous films", "design": {"base": "Si", "second": "N", "second_percent": 18, "third": "H", "third_percent": 31, "fourth": null, "fourth_percent": 0, "packing": 85}, "nominal_atomic_percent": {"H": 31.0, "N": 18.0, "Si": 51.0}, "method": "One cell of this glass, which learned potentials quenched from the melt and DFT then relaxed. One cell's values scatter about the glass's. Springs hindered gas molecules from forming while it was hot, and where there is Si they also hinder any O from bonding to C or H. The density is an input. So fast a quench leaves far more dangling bonds than a real film has, and the composition may really crystallise or unmix. VASP then calculated the cells in r²SCAN+rVV10 at one k-point, without spin. A cell counts as relaxed if no force is over 0.15 eV/Å. A learned potential proposes how the ions follow a strain or a field, and directions in which it slides are pinned. That can leave one cell's modulus a fifth too high. The moduli are Voigt's averages, an upper bound. Neighbours are counted within 0.4 Å of the sum of their covalent radii but not across four-membered rings, and their means are over the atoms other than hydrogen. The mean bond length averages each kind of bond's median, and leaves out bonds to hydrogen. The formation energy is from the elements' crystals and molecules, whose runs had their own cutoff and k-meshes, with no correction. The electrons' responses are plain r²SCAN's. The spectrum is of independent electrons on a finer mesh, with the empty bands raised by HSE06's shift. The index is at 633 nm, from ε∞ in a finite field, with that spectrum's dispersion. A defect's absorption can pull a cell's index below √ε∞.", "check_against_measurements": {"summary": "Against measurements on deposited films, at their measured densities, this method's mean error, and its root-mean-square error in a change, were: Young's modulus 15% high and 31% (9 cases, and 4 with no value); index 31% high and 76% (10 cases, and 7 with no value); dielectric constant κ 4% low and 23% (13 cases, and 1 with no value). Over amorphous materials of all sorts, they were 1% high and 2% for 50 bond lengths, and 1% high and 13% for 53 coordination numbers. The index did no better than predicting no change. No formation energy or thermal conductivity was compared.", "properties": {"Young's modulus": {"bar": "missed, with an error in a change of 31%, against a bar of 22% and 143% for predicting no change", "least_change_taken_as_resolved": "37%"}, "dielectric constant κ": {"bar": "missed, with an error in a change of 23%, against a bar of 15% and 40% for predicting no change", "least_change_taken_as_resolved": "27%"}, "mean bond length": {"bar": "missed, with an error in a change of 2.7% among films, against a bar of 2% and 22% for predicting no change", "least_change_taken_as_resolved": "4%"}, "mean coordination number": {"bar": "missed, with an error in a change of 13% (15% among films), against a bar of 10% and 69% for predicting no change", "least_change_taken_as_resolved": "17%"}}, "failed": {"refractive index": "an error in a change of 76%, against a bar of 3.5% and 18% for predicting no change"}}, "atoms_in_the_cell": {"H": 39, "N": 23, "Si": 64}, "density_g_per_cm3": 1.991, "youngs_modulus_gpa": 65.854, "mean_coordination": 3.713, "mean_bond_length_angstrom": 2.062, "formation_energy_ev_per_atom": -0.21, "pressure_gpa": 0.198, "bulk_modulus_gpa": 42.299, "shear_modulus_gpa": 26.543, "hse06_gap_between_levels_at_gamma_ev": 1.052, "failures": ["It gave no response to a field. Its ε∞ was very uneven or far too large, as a level in the gap can make it, and is left out."], "structure_from_the_learned_potential": {"cubic_cell_side_angstrom": 12.166, "positions_angstrom": {"H": [[0.595, 8.848, 8.186], [10.467, 5.638, 7.441], [0.617, 1.782, 12.13], [2.692, 2.472, 0.808], [2.066, 9.403, 3.911], [3.692, 11.822, 8.65], [10.518, 8.109, 3.146], [3.184, 1.969, 9.809], [6.761, 10.094, 5.272], [5.054, 7.426, 3.289], [3.199, 4.718, 1.457], [9.279, 6.814, 4.784], [6.09, 3.057, 0.373], [6.703, 10.355, 3.34], [6.922, 8.253, 4.564], [6.529, 7.742, 8.233], [4.17, 7.562, 1.261], [11.599, 7.6, 7.875], [8.15, 7.274, 6.54], [8.608, 11.684, 4.597], [11.079, 1.553, 7.564], [8.667, 6.921, 8.839], [6.875, 2.522, 3.051], [3.32, 6.377, 4.902], [10.299, 3.687, 8.042], [3.458, 3.901, 3.845], [9.29, 2.292, 9.667], [6.668, 3.926, 2.368], [1.16, 6.424, 1.4], [8.368, 2.433, 11.733], [10.287, 7.381, 10.674], [4.175, 1.584, 7.178], [7.385, 2.901, 8.494], [1.29, 7.011, 4.747], [0.73, 9.207, 5.909], [7.905, 6.761, 11.012], [7.274, 1.747, 10.105], [8.707, 2.381, 6.571], [11.889, 11.702, 6.725]], "N": [[5.851, 3.171, 6.02], [12.038, 5.703, 9.648], [1.367, 4.467, 11.801], [10.023, 5.177, 2.927], [8.196, 4.452, 5.061], [2.166, 4.237, 9.135], [10.412, 0.719, 11.618], [0.28, 4.161, 2.271], [7.013, 5.189, 7.635], [10.264, 2.952, 1.189], [0.848, 5.525, 6.948], [8.352, 4.987, 0.652], [4.029, 3.947, 11.255], [9.504, 4.879, 10.268], [11.073, 5.565, 0.266], [6.702, 4.52, 10.461], [7.428, 6.268, 3.025], [5.786, 6.004, 5.351], [3.568, 6.232, 7.514], [3.052, 3.815, 6.481], [5.735, 5.564, 0.684], [4.863, 3.586, 8.608], [11.717, 3.054, 10.182]], "Si": [[2.825, 3.863, 0.318], [5.799, 10.276, 2.162], [8.913, 10.244, 1.225], [0.03, 10.134, 10.91], [2.871, 9.291, 10.97], [7.659, 1.48, 3.764], [7.605, 6.815, 7.828], [6.356, 9.777, 10.673], [5.863, 0.31, 1.155], [1.184, 1.709, 4.73], [11.55, 11.146, 3.842], [10.742, 5.989, 10.777], [6.525, 4.041, 8.819], [6.906, 8.983, 0.621], [5.18, 11.758, 11.204], [2.229, 12.04, 5.84], [4.788, 8.041, 10.422], [11.169, 2.618, 4.646], [0.781, 4.315, 10.171], [2.374, 4.973, 7.577], [8.098, 0.246, 1.805], [4.391, 0.051, 4.937], [11.747, 6.139, 7.963], [9.594, 10.703, 5.143], [10.064, 9.525, 3.109], [2.338, 11.481, 8.128], [0.611, 12.03, 9.637], [0.909, 5.639, 5.164], [4.462, 3.018, 7.031], [5.689, 10.631, 6.152], [11.554, 2.616, 2.295], [11.126, 0.093, 7.876], [6.728, 4.686, 5.982], [7.031, 5.193, 1.747], [10.075, 11.121, 11.428], [4.152, 8.97, 6.521], [2.384, 3.773, 4.866], [1.215, 10.153, 4.873], [2.211, 11.704, 1.429], [8.941, 2.842, 5.179], [6.766, 0.432, 9.673], [9.333, 1.707, 0.415], [9.921, 4.68, 1.238], [5.319, 7.206, 0.387], [2.74, 11.638, 11.292], [4.18, 11.806, 2.641], [8.768, 5.699, 3.976], [9.026, 11.224, 7.508], [10.163, 3.457, 9.487], [5.617, 4.221, 11.759], [6.156, 1.49, 5.536], [11.88, 1.509, 10.991], [6.908, 0.12, 7.333], [8.332, 10.779, 9.772], [8.092, 5.295, 11.117], [0.471, 5.219, 0.9], [1.865, 9.263, 8.806], [0.576, 0.682, 2.66], [1.43, 9.649, 0.581], [11.542, 4.704, 3.707], [3.685, 7.746, 8.378], [3.574, 3.39, 9.709], [6.269, 7.047, 4.038], [4.289, 6.702, 5.973]]}}, "structure_relaxed_by_dft": {"cubic_cell_side_angstrom": 12.166, "positions_angstrom": {"H": [[1.048, 8.782, 7.849], [10.487, 5.794, 7.488], [0.664, 1.695, 12.083], [2.662, 2.378, 0.799], [1.989, 9.492, 3.916], [3.592, 0.015, 8.61], [10.79, 8.11, 2.995], [3.148, 1.917, 9.895], [6.575, 9.919, 5.349], [5.141, 7.621, 3.424], [3.176, 4.62, 1.521], [9.306, 6.824, 4.809], [6.078, 3.09, 0.435], [6.722, 10.405, 3.372], [7.119, 8.214, 4.695], [6.584, 7.775, 8.122], [4.186, 7.613, 1.449], [11.772, 7.689, 8.043], [8.294, 7.165, 6.583], [8.392, 11.433, 4.495], [10.969, 1.631, 7.602], [8.628, 6.863, 8.931], [7.089, 2.622, 3.009], [3.283, 6.38, 4.965], [10.313, 3.789, 8.078], [3.463, 4.039, 3.875], [9.265, 2.282, 9.62], [6.593, 3.929, 2.453], [1.177, 6.428, 1.402], [8.323, 2.431, 11.751], [10.238, 7.361, 10.695], [4.135, 1.557, 7.128], [7.373, 2.891, 8.546], [1.269, 7.073, 4.877], [0.592, 9.31, 5.879], [7.893, 6.748, 11.051], [7.291, 1.685, 10.055], [8.732, 2.369, 6.617], [11.821, 11.861, 6.597]], "N": [[5.812, 3.181, 6.001], [12.032, 5.684, 9.713], [1.347, 4.424, 11.843], [10.012, 5.154, 2.968], [8.197, 4.449, 5.11], [2.145, 4.187, 9.175], [10.393, 0.734, 11.637], [0.266, 4.157, 2.298], [6.968, 5.174, 7.67], [10.236, 2.944, 1.211], [0.851, 5.528, 7.0], [8.312, 4.978, 0.712], [4.001, 3.93, 11.291], [9.491, 4.839, 10.342], [11.059, 5.552, 0.314], [6.657, 4.534, 10.499], [7.415, 6.258, 3.088], [5.768, 6.059, 5.422], [3.596, 6.173, 7.613], [3.032, 3.821, 6.492], [5.697, 5.577, 0.752], [4.838, 3.535, 8.63], [11.699, 3.016, 10.201]], "Si": [[2.797, 3.789, 0.358], [5.922, 10.355, 2.112], [8.971, 10.23, 1.238], [11.826, 9.892, 10.55], [2.908, 9.295, 10.591], [7.709, 1.502, 3.754], [7.641, 6.769, 7.844], [6.5, 9.738, 10.726], [5.803, 0.428, 1.142], [1.214, 1.752, 4.619], [11.484, 11.254, 3.767], [10.721, 5.976, 10.827], [6.498, 4.02, 8.861], [7.008, 8.926, 0.682], [5.252, 11.669, 11.218], [2.185, 12.133, 5.775], [4.876, 8.071, 10.617], [11.194, 2.612, 4.644], [0.751, 4.277, 10.215], [2.35, 4.927, 7.63], [8.045, 0.216, 1.815], [4.341, 0.031, 4.848], [11.794, 6.212, 8.047], [9.554, 10.67, 5.047], [10.199, 9.479, 3.048], [2.251, 11.781, 8.092], [0.436, 11.92, 9.569], [0.882, 5.679, 5.216], [4.437, 2.993, 7.032], [5.577, 10.657, 6.165], [11.552, 2.591, 2.279], [11.052, 0.151, 7.791], [6.707, 4.685, 6.007], [6.994, 5.176, 1.813], [10.051, 11.153, 11.398], [4.144, 8.953, 6.767], [2.368, 3.815, 4.86], [1.104, 10.25, 4.85], [2.185, 11.486, 1.265], [8.955, 2.827, 5.218], [6.737, 0.392, 9.603], [9.297, 1.703, 0.43], [9.895, 4.666, 1.279], [5.324, 7.241, 0.567], [2.839, 11.679, 11.122], [4.121, 11.625, 2.574], [8.777, 5.695, 4.02], [8.984, 11.24, 7.404], [10.152, 3.451, 9.506], [5.58, 4.234, 11.812], [6.113, 1.499, 5.441], [11.874, 1.447, 10.974], [6.852, 0.134, 7.255], [8.362, 10.797, 9.713], [8.067, 5.279, 11.165], [0.466, 5.215, 0.933], [2.312, 9.423, 8.243], [0.608, 0.653, 2.53], [1.309, 9.64, 0.055], [11.541, 4.7, 3.737], [4.13, 7.516, 8.545], [3.557, 3.339, 9.752], [6.336, 7.104, 4.13], [4.243, 6.692, 6.037]]}}, "run_times": ["melt and quenches on learned NEPs in LAMMPS, and an anneal on PET-MAD-S 1.6, 6 runs (126 to 131 atoms): 3,219 to 3,418 s each on 4 vCPUs (Intel Xeon).", "r²SCAN+rVV10 relaxation in VASP, 6 runs (126 to 131 atoms): 584 to 1,334 s each on 16 vCPUs (AMD EPYC, Intel Xeon).", "r²SCAN response to a field in VASP, 4 runs (126 to 131 atoms): 783 to 2,327 s each on 16 vCPUs (AMD EPYC, Intel Xeon).", "r²SCAN+rVV10 force constants in VASP, 4 runs (126 to 131 atoms): 811 to 1,405 s each on 16 vCPUs (AMD EPYC, Intel Xeon).", "r²SCAN+rVV10 elastic constants in VASP, 6 runs (126 to 131 atoms): 827 to 1,881 s each on 16 vCPUs (AMD EPYC, Intel Xeon).", "HSE06 levels in VASP, 4 runs (126 to 131 atoms): 114 to 197 s each on 16 vCPUs (AMD EPYC).", "r²SCAN optical spectrum in VASP, 4 runs (126 to 131 atoms): 450 to 728 s each on 16 vCPUs (AMD EPYC, Intel Xeon).", "r²SCAN response to a field in VASP (again, by damped steps, as the Born charges had missed their sum rule) (126 atoms): 7,366 s on 16 vCPUs (AMD EPYC)."]}